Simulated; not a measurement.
{"material": "amorphous SiO₂/largely crystalline HfO₂ with an oxide layer of 75% Al and 25% Ca", "family": "dipole layers between amorphous silica and largely crystalline hafnia", "design": {"dopant": "Ca", "codopant": "Al", "share": 75}, "added_cations_1e14_per_cm2": {"Al": 5.44, "Ca": 1.81}, "method": "Learned potentials made this structure. NEP89 quenched the two films, and PET-MAD relaxed them, and then, with every mass set to 25 u, melted the middle of the stack at 5000 K, held it at 3200 K for 4.5 ps, cooled it to 1400 K in 9 ps and then to 100 K, and relaxed it. r²SCAN at 500 eV (PAW, Γ point, dipole correction) then relaxed it for up to 12 steps, towards 0.12 eV/Å. Atoms tagged 0 stayed where the potentials put them, and those tagged 2 moved as one body. The undoped stacks' and crystalline oxides' values were calculated beforehand in the DFT code, with the same PAW files. A threshold shift is the vacuum step of a blank, which is the same stack with a layer of HfO₂, less this stack's.", "check_against_measurements": "This method missed its check: for six elements, differences between mean shifts were 0.32 V off, where 0.25 was allowed and predicting no change gives 0.44. That supports a large change's direction, and not its size. The other quantities are unchecked. Measured with Al alone, in other stacks: +40 mV for each 10¹⁴/cm² (Suarez-Segovia et al., IEEE Electron Device Letters), and +0.12 V for 0.56 nm of its oxide (Zheng et al., IEEE Transactions on Electron Devices, 2022). No measured shift was compared for Ca.", "limits": "There is no silicon channel, gate metal or fixed charge, and the layer was put at the interface by hand. The potentials have no explicit long-range electrostatics. PET-MAD's energies favour large dipoles more than r²SCAN's do, so it probably exaggerates differences between layers. The slab's free faces can set its gap. The melt's height is fixed by an assumed volume for each oxide, which the added thickness mostly repeats.", "note": "This is one small glass. Its step scatters from glass to glass by 0.6 to 1.2 V, depending on the layer, so only the mean of many is a prediction. A state's shares are as the DFT code divides it among the atoms, and another division would give other shares.", "zero_of_the_shifts": "The blank only adds HfO₂ to HfO₂, which should shift nothing, yet its vacuum step lies 0.26 ± 0.05 V from that of the stack with no layer, for an unknown cause. So the zero of these shifts is unsure by about that much, and those from the blank were mostly more negative than the measured ones. This layer's mean shift is negative from the blank and positive from the stack with no layer, so the calculation doesn't show which way it moves a threshold.", "threshold_shift_of_all_cells_V": {"mean": -0.211, "standard_error": 0.076, "cells": 126, "mean_from_the_stack_with_no_layer": 0.06}, "r2SCAN": {"vacuum_step_hafnia_less_silica_eV": -0.484, "slab_gap_eV": 4.052, "highest_filled_state_shares": {"O": 0.94, "Si": 0.0, "Hf": 0.04, "Ca": 0.0, "Al": 0.02}, "lowest_empty_state_shares": {"O": 0.63, "Si": 0.19, "Hf": 0.12, "Ca": 0.05, "Al": 0.01}, "threshold_shift_V": -1.307, "largest_force_left_eV_per_angstrom": 0.092, "dopants": {"Al": {"effective_coordination_number": 4.25, "oxygen_bond_angstrom": 1.821, "share_of_its_oxygens_on_Si": 0.1, "share_of_its_oxygens_on_Hf": 0.86}, "Ca": {"effective_coordination_number": 4.69, "oxygen_bond_angstrom": 2.396, "share_of_its_oxygens_on_Si": 0.3, "share_of_its_oxygens_on_Hf": 0.7}}, "Si_O_Si_bridges": 45, "oxygens_on_one_Si": 6, "O_O_bonds": 0}, "structure_from_the_learned_potentials": {"cell_angstrom": [10.5, 10.5, 28.0], "elements": "O O Si O Si O Si O O O O Si O Si O O Si O O O O O O Si O O O O Si O O O Si Si Si O O Si O O Si O Si O O Si Si O O Si O Si Si O Si Si O O O O O O O O O O O Si O O Si Si Hf O O Hf O Hf Hf O O O O O O Hf O Hf O O O O O Hf Hf O Hf Hf O O Hf Hf O O Hf Hf Hf O O Hf O Hf O O O O O O Hf Hf O O O Hf O Hf O O O O O O O O O O O O Hf O O O Hf Hf Ca O Al O Al O Al O O O O O O Al O Ca O Al Al", "tags": "1110001100010010101011111100111101111010010011000101000010111001101101012222221122122222112122221221112112112121112222121212112111211111211211211111111111111111111", "positions_angstrom": [[6.569, 3.178, 10.607], [1.723, 6.6, 12.176], [0.647, 6.937, 11.021], [10.055, 2.446, 8.832], [4.059, 4.326, 5.882], [10.076, 6.903, 7.674], [3.287, 6.911, 12.652], [7.581, 1.562, 12.25], [9.13, 8.247, 5.795], [6.52, 6.773, 7.637], [8.006, 0.011, 5.727], [4.528, 9.148, 10.795], [5.602, 4.932, 5.816], [1.937, 6.441, 5.574], [1.348, 7.308, 9.609], [5.473, 0.71, 6.464], [8.542, 5.479, 11.284], [7.048, 4.171, 7.869], [8.096, 6.851, 12.056], [9.766, 10.467, 7.58], [8.96, 0.541, 10.116], [5.682, 8.363, 9.902], [3.821, 10.139, 9.701], [3.246, 1.082, 9.317], [4.887, 4.799, 9.434], [10.173, 8.208, 11.365], [3.003, 5.303, 5.036], [2.064, 6.485, 7.199], [8.575, 0.451, 11.68], [8.418, 4.155, 12.22], [1.947, 3.867, 9.344], [4.873, 2.212, 15.417], [3.913, 1.186, 6.309], [8.548, 8.164, 11.184], [6.464, 4.326, 9.446], [4.599, 10.227, 12.078], [8.566, 10.043, 15.239], [9.46, 9.825, 6.09], [7.525, 5.408, 10.032], [7.665, 1.368, 7.922], [1.809, 9.397, 5.832], [8.163, 7.959, 9.61], [6.841, 5.403, 6.814], [6.835, 9.361, 7.841], [7.925, 9.482, 11.874], [0.912, 2.643, 9.771], [6.793, 7.977, 8.696], [0.389, 10.054, 5.306], [3.007, 0.001, 5.599], [3.506, 0.62, 12.963], [3.948, 2.685, 5.59], [3.577, 3.92, 8.913], [1.074, 7.456, 8.035], [0.328, 6.162, 5.269], [9.141, 1.09, 8.596], [9.542, 6.713, 6.147], [1.988, 0.509, 12.32], [3.537, 4.511, 7.363], [4.054, 2.479, 9.612], [3.768, 2.202, 12.99], [10.115, 5.657, 10.886], [3.166, 1.264, 7.754], [1.465, 8.93, 7.394], [0.521, 2.697, 11.366], [3.731, 7.912, 11.438], [2.218, 7.992, 5.07], [9.915, 0.571, 12.615], [7.113, 3.106, 12.157], [8.254, 5.712, 6.034], [1.696, 1.224, 9.736], [6.946, 0.243, 6.971], [0.762, 1.552, 12.512], [9.826, 8.787, 22.527], [2.822, 2.289, 20.958], [8.071, 4.693, 22.953], [8.074, 0.879, 21.438], [9.82, 2.292, 20.955], [4.573, 0.879, 21.441], [7.164, 9.824, 16.792], [4.626, 1.218, 19.336], [2.822, 7.537, 20.941], [1.074, 9.931, 22.959], [6.045, 6.539, 17.57], [8.077, 9.936, 22.959], [9.824, 5.01, 21.139], [6.324, 8.788, 22.531], [6.322, 10.264, 21.149], [1.076, 6.125, 21.421], [5.131, 4.807, 15.701], [9.33, 4.181, 18.244], [4.57, 9.935, 22.964], [1.237, 8.815, 19.016], [9.829, 7.538, 20.939], [2.824, 3.543, 22.539], [6.323, 3.546, 22.534], [8.072, 2.25, 22.91], [7.91, 5.671, 17.359], [9.822, 3.544, 22.537], [9.825, 10.264, 21.143], [2.592, 8.856, 16.829], [2.922, 2.312, 18.804], [4.145, 3.925, 14.038], [4.575, 2.248, 22.915], [1.254, 3.514, 18.812], [6.265, 2.288, 18.789], [1.074, 0.878, 21.437], [9.932, 2.344, 18.81], [0.881, 6.296, 19.203], [1.074, 7.489, 22.897], [9.838, 7.82, 18.924], [1.074, 4.687, 22.955], [6.709, 3.198, 15.666], [4.607, 8.666, 18.876], [2.904, 1.038, 17.161], [6.324, 5.011, 21.133], [8.077, 7.495, 22.892], [6.319, 2.29, 20.954], [2.826, 5.008, 21.141], [1.248, 10.24, 17.557], [8.074, 6.128, 21.419], [1.098, 1.01, 19.262], [4.575, 4.692, 22.955], [8.145, 6.508, 19.325], [2.824, 8.786, 22.529], [7.376, 8.908, 18.533], [9.687, 8.27, 15.755], [1.07, 2.244, 22.912], [2.445, 4.728, 14.522], [9.813, 9.298, 17.47], [6.762, 1.36, 17.053], [6.326, 7.54, 20.94], [5.351, 9.72, 16.091], [7.986, 4.916, 15.536], [0.736, 9.877, 15.33], [3.202, 6.234, 17.03], [8.492, 2.433, 15.009], [4.577, 7.494, 22.892], [6.244, 3.502, 13.449], [3.002, 7.657, 18.678], [2.824, 10.262, 21.145], [10.351, 1.406, 17.015], [4.323, 3.6, 18.29], [4.574, 6.126, 21.42], [9.87, 1.046, 15.107], [5.448, 7.23, 15.382], [8.117, 1.5, 19.309], [4.672, 5.253, 17.644], [7.708, 7.802, 15.909], [6.112, 7.734, 19.061], [4.264, 5.637, 12.817], [4.218, 0.63, 15.915], [6.773, 3.916, 17.674], [3.311, 10.442, 14.479], [0.734, 4.854, 16.422], [0.995, 7.34, 15.182], [3.336, 7.728, 14.091], [4.403, 6.136, 19.329], [2.232, 8.81, 15.061], [0.654, 2.235, 13.977], [9.986, 4.238, 14.615], [9.699, 6.757, 17.219], [0.456, 4.945, 18.118], [1.964, 5.87, 15.743]]}, "structure_after_r2SCAN": {"cell_angstrom": [10.5, 10.5, 28.0], "elements": "O O Si O Si O Si O O O O Si O Si O O Si O O O O O O Si O O O O Si O O O Si Si Si O O Si O O Si O Si O O Si Si O O Si O Si Si O Si Si O O O O O O O O O O O Si O O Si Si Hf O O Hf O Hf Hf O O O O O O Hf O Hf O O O O O Hf Hf O Hf Hf O O Hf Hf O O Hf Hf Hf O O Hf O Hf O O O O O O Hf Hf O O O Hf O Hf O O O O O O O O O O O O Hf O O O Hf Hf Ca O Al O Al O Al O O O O O O Al O Ca O Al Al", "tags": "1110001100010010101011111100111101111010010011000101000010111001101101012222221122122222112122221221112112112121112222121212112111211111211211211111111111111111111", "positions_angstrom": [[6.609, 3.077, 10.464], [1.728, 6.435, 12.063], [0.643, 6.856, 10.964], [10.055, 2.446, 8.832], [4.059, 4.326, 5.882], [10.076, 6.903, 7.674], [3.299, 6.773, 12.484], [7.55, 1.454, 12.145], [9.13, 8.247, 5.795], [6.52, 6.773, 7.637], [8.006, 0.011, 5.727], [4.485, 9.069, 10.71], [5.602, 4.932, 5.816], [1.937, 6.441, 5.574], [1.359, 7.298, 9.59], [5.473, 0.71, 6.464], [8.541, 5.406, 11.22], [7.048, 4.171, 7.869], [8.137, 6.76, 12.043], [9.766, 10.467, 7.58], [8.967, 0.464, 10.071], [5.676, 8.321, 9.866], [3.796, 10.096, 9.639], [3.231, 1.054, 9.31], [4.87, 4.772, 9.435], [10.191, 8.127, 11.361], [3.003, 5.303, 5.036], [2.064, 6.485, 7.199], [8.574, 0.357, 11.624], [8.452, 4.034, 12.08], [1.944, 3.864, 9.32], [4.875, 2.05, 15.149], [3.913, 1.186, 6.309], [8.568, 8.083, 11.173], [6.44, 4.304, 9.416], [4.62, 10.105, 11.991], [8.567, 9.928, 14.956], [9.46, 9.825, 6.09], [7.454, 5.401, 10.036], [7.665, 1.368, 7.922], [1.809, 9.397, 5.832], [8.166, 7.921, 9.601], [6.841, 5.403, 6.814], [6.835, 9.361, 7.841], [7.938, 9.392, 11.857], [0.919, 2.635, 9.739], [6.793, 7.977, 8.696], [0.389, 10.054, 5.306], [3.007, 0.001, 5.599], [3.491, 0.506, 12.812], [3.948, 2.685, 5.59], [3.568, 3.897, 8.909], [1.074, 7.456, 8.035], [0.328, 6.162, 5.269], [9.141, 1.09, 8.596], [9.542, 6.713, 6.147], [1.984, 0.368, 12.142], [3.537, 4.511, 7.363], [4.032, 2.455, 9.618], [3.73, 2.088, 12.759], [10.093, 5.6, 10.762], [3.166, 1.264, 7.754], [1.465, 8.93, 7.394], [0.559, 2.667, 11.331], [3.658, 7.822, 11.278], [2.218, 7.992, 5.07], [9.933, 0.513, 12.513], [7.134, 3.002, 12.012], [8.254, 5.712, 6.034], [1.67, 1.202, 9.669], [6.946, 0.243, 6.971], [0.812, 1.458, 12.404], [9.838, 8.63, 22.216], [2.834, 2.133, 20.647], [8.083, 4.537, 22.643], [8.087, 0.723, 21.128], [9.832, 2.135, 20.644], [4.585, 0.723, 21.131], [7.158, 9.655, 16.493], [4.635, 1.062, 19.026], [2.835, 7.381, 20.631], [1.086, 9.775, 22.648], [6.055, 6.38, 17.258], [8.089, 9.779, 22.649], [9.836, 4.853, 20.828], [6.337, 8.632, 22.22], [6.335, 10.108, 20.839], [1.088, 5.968, 21.111], [5.104, 4.641, 15.466], [9.352, 4.037, 17.949], [4.583, 9.778, 22.654], [1.219, 8.674, 18.744], [9.841, 7.381, 20.628], [2.837, 3.386, 22.229], [6.336, 3.389, 22.224], [8.084, 2.093, 22.6], [7.918, 5.485, 17.11], [9.834, 3.387, 22.226], [9.838, 10.107, 20.832], [2.585, 8.717, 16.578], [2.937, 2.174, 18.513], [4.136, 3.801, 13.824], [4.587, 2.091, 22.604], [1.268, 3.368, 18.503], [6.273, 2.113, 18.502], [1.086, 0.722, 21.126], [9.941, 2.205, 18.537], [0.884, 6.148, 18.888], [1.086, 7.332, 22.587], [9.831, 7.673, 18.618], [1.086, 4.531, 22.644], [6.715, 3.033, 15.422], [4.601, 8.528, 18.58], [2.896, 0.898, 16.891], [6.336, 4.854, 20.823], [8.089, 7.339, 22.582], [6.331, 2.134, 20.644], [2.838, 4.851, 20.83], [1.234, 10.098, 17.299], [8.087, 5.972, 21.109], [1.107, 0.874, 18.976], [4.588, 4.535, 22.645], [8.158, 6.34, 19.028], [2.836, 8.63, 22.219], [7.366, 8.728, 18.226], [9.674, 8.136, 15.454], [1.082, 2.088, 22.601], [2.445, 4.643, 14.221], [9.801, 9.156, 17.179], [6.776, 1.204, 16.752], [6.338, 7.384, 20.63], [5.344, 9.569, 15.806], [7.964, 4.778, 15.264], [0.729, 9.74, 15.067], [3.18, 6.089, 16.755], [8.507, 2.312, 14.735], [4.59, 7.338, 22.582], [6.222, 3.427, 13.247], [2.995, 7.525, 18.389], [2.836, 10.106, 20.835], [10.338, 1.247, 16.777], [4.332, 3.458, 17.996], [4.586, 5.97, 21.11], [9.87, 0.914, 14.885], [5.503, 7.062, 15.069], [8.13, 1.335, 19.002], [4.659, 5.117, 17.346], [7.688, 7.712, 15.572], [6.084, 7.571, 18.754], [4.324, 5.537, 12.597], [4.223, 0.483, 15.696], [6.79, 3.748, 17.412], [3.274, 10.314, 14.292], [0.737, 4.722, 16.124], [0.991, 7.214, 14.899], [3.36, 7.599, 13.904], [4.434, 6.007, 19.02], [2.229, 8.682, 14.829], [0.746, 2.108, 13.872], [9.978, 4.108, 14.368], [9.674, 6.627, 16.9], [0.478, 4.792, 17.818], [1.956, 5.755, 15.461]]}, "run_times": ["melt and quench of 2 cells with the learned potential PET-MAD, 64 runs (163 atoms): 1,989 to 5,285 s each on 4 vCPUs (AMD EPYC, Intel Xeon).", "r²SCAN relaxation, 127 runs (163 atoms): 100 to 832 s each on 16 vCPUs (AMD EPYC, Intel Xeon).", "HSE06 single point, 4 runs (163 atoms): 403 to 799 s each on 16 vCPUs (AMD EPYC, Intel Xeon)."]}